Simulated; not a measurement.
{"material": "amorphous SiO₂/largely crystalline HfO₂ with an oxide layer of 75% Ag and 25% B", "family": "dipole layers between amorphous silica and largely crystalline hafnia", "design": {"dopant": "B", "codopant": "Ag", "share": 75}, "added_cations_1e14_per_cm2": {"Ag": 5.44, "B": 1.81}, "method": "Learned potentials made this structure. NEP89 quenched the two films, and PET-MAD relaxed them, and then, with every mass set to 25 u, melted the middle of the stack at 5000 K, held it at 3200 K for 4.5 ps, cooled it to 1400 K in 9 ps and then to 100 K, and relaxed it. r²SCAN at 500 eV (PAW, Γ point, dipole correction) then relaxed it for up to 12 steps, towards 0.12 eV/Å. Atoms tagged 0 stayed where the potentials put them, and those tagged 2 moved as one body. The undoped stacks' and crystalline oxides' values were calculated beforehand in the DFT code, with the same PAW files. A threshold shift is the vacuum step of a blank, which is the same stack with a layer of HfO₂, less this stack's.", "check_against_measurements": "This method missed its check: for six elements, differences between mean shifts were 0.32 V off, where 0.25 was allowed and predicting no change gives 0.44. That supports a large change's direction, and not its size. The other quantities are unchecked. No measured shift was compared for Ag. No measured shift was compared for B.", "limits": "There is no silicon channel, gate metal or fixed charge, and the layer was put at the interface by hand. The potentials have no explicit long-range electrostatics. PET-MAD's energies favour large dipoles more than r²SCAN's do, so it probably exaggerates differences between layers. The slab's free faces can set its gap. The melt's height is fixed by an assumed volume for each oxide, which the added thickness mostly repeats.", "note": "This is one small glass. Its step scatters from glass to glass by 0.6 to 1.2 V, depending on the layer, so only the mean of many is a prediction. A state's shares are as the DFT code divides it among the atoms, and another division would give other shares.", "zero_of_the_shifts": "The blank only adds HfO₂ to HfO₂, which should shift nothing, yet its vacuum step lies 0.26 ± 0.05 V from that of the stack with no layer, for an unknown cause. So the zero of these shifts is unsure by about that much, and those from the blank were mostly more negative than the measured ones.", "threshold_shift_of_all_cells_V": {"mean": -0.777, "standard_error": 0.094, "cells": 124, "mean_from_the_stack_with_no_layer": -0.51}, "r2SCAN": {"vacuum_step_hafnia_less_silica_eV": -1.436, "slab_gap_eV": 1.898, "highest_filled_state_shares": {"O": 0.43, "Si": 0.0, "Hf": 0.04, "B": 0.0, "Ag": 0.53}, "lowest_empty_state_shares": {"O": 0.32, "Si": 0.01, "Hf": 0.04, "B": 0.0, "Ag": 0.62}, "threshold_shift_V": 0.146, "largest_force_left_eV_per_angstrom": 0.108, "dopants": {"Ag": {"effective_coordination_number": 2.82, "oxygen_bond_angstrom": 2.282, "share_of_its_oxygens_on_Si": 0.38, "share_of_its_oxygens_on_Hf": 0.85}, "B": {"effective_coordination_number": 2.97, "oxygen_bond_angstrom": 1.367, "share_of_its_oxygens_on_Si": 0.83, "share_of_its_oxygens_on_Hf": 0.17}}, "Si_O_Si_bridges": 41, "oxygens_on_one_Si": 14, "O_O_bonds": 0}, "structure_from_the_learned_potentials": {"cell_angstrom": [10.5, 10.5, 28.0], "elements": "O O O Si O Si Si Si Si O O O Si O O Si O O Si O Si O O Si O Si O Si O Si O O O O O Si O O Si O Si O O O O O O Si O O O O O O O Si O Si Si Si Si O Si O O O O O Si O O O O Hf O Hf Hf O O O O O O O O O Hf Hf O O O Hf O Hf O O O O Hf O Hf O O O Hf O Hf Hf O O O O Hf Hf Hf O Hf Hf O Hf O O O Hf Hf Hf O O O Hf O Hf O O O O O O O O Hf O O O B O O Ag O Ag Ag B O Ag Ag O Ag O", "tags": "10100111100101111100001100001000111111010101001000010001111010110101010022122122122221112121112222212211211121221221111211112212122111212111122211111111111111", "positions_angstrom": [[2.87, 5.232, 10.134], [8.64, 5.703, 7.423], [2.121, 9.772, 9.031], [5.654, 4.928, 6.613], [6.681, 10.021, 8.723], [5.35, 0.308, 8.436], [8.161, 4.86, 11.446], [3.209, 5.357, 11.741], [1.647, 4.827, 9.151], [6.353, 4.644, 8.06], [8.553, 8.902, 7.305], [9.582, 4.729, 12.176], [1.719, 0.686, 8.404], [7.212, 0.925, 11.109], [3.081, 7.491, 15.547], [8.788, 0.702, 10.878], [2.974, 0.647, 14.144], [9.309, 5.097, 18.389], [2.967, 1.622, 5.835], [2.766, 3.223, 5.524], [8.082, 9.222, 8.802], [2.188, 3.916, 7.893], [7.71, 7.947, 9.751], [0.421, 2.514, 10.562], [8.873, 7.211, 5.276], [7.969, 4.474, 8.27], [9.904, 9.843, 5.264], [2.728, 4.519, 6.478], [6.988, 3.952, 12.155], [0.227, 0.651, 5.805], [0.451, 7.987, 6.646], [4.494, 1.259, 5.342], [5.293, 2.857, 10.969], [9.099, 10.1, 9.72], [8.242, 4.564, 9.845], [3.343, 8.815, 8.604], [0.597, 4.013, 10.043], [5.749, 8.154, 11.707], [8.563, 2.838, 5.882], [9.618, 0.473, 12.277], [8.208, 5.837, 5.852], [4.803, 0.655, 9.927], [2.876, 1.287, 7.429], [5.155, 0.859, 12.639], [8.455, 3.114, 7.496], [5.592, 3.574, 5.748], [2.047, 4.733, 12.634], [9.53, 8.482, 6.092], [0.432, 0.506, 7.421], [6.58, 5.996, 5.805], [1.726, 0.815, 5.143], [4.06, 8.173, 9.863], [4.114, 5.325, 6.739], [0.811, 6.047, 8.432], [7.326, 1.817, 5.467], [7.295, 7.852, 11.334], [3.458, 9.483, 12.096], [4.071, 10.345, 13.318], [4.153, 8.171, 11.459], [1.43, 6.865, 7.18], [5.641, 1.298, 11.163], [1.761, 5.754, 6.029], [1.682, 6.72, 15.55], [7.619, 6.341, 11.729], [8.563, 4.352, 5.197], [3.349, 6.936, 12.083], [5.712, 1.647, 7.581], [4.389, 9.7, 7.734], [5.797, 2.002, 6.01], [8.133, 8.848, 12.303], [2.737, 7.598, 7.81], [9.898, 2.016, 5.501], [8.196, 3.096, 21.044], [9.67, 10.095, 22.428], [3.594, 3.219, 18.196], [9.672, 3.095, 22.428], [1.832, 8.345, 21.325], [8.552, 10.335, 17.998], [0.466, 4.843, 22.796], [2.946, 6.595, 21.041], [4.579, 8.482, 18.3], [5.666, 6.597, 20.847], [8.524, 1.346, 22.857], [3.273, 4.845, 22.855], [8.194, 6.598, 21.044], [1.87, 2.604, 16.511], [5.453, 2.788, 18.743], [1.68, 0.805, 15.645], [0.465, 8.346, 22.799], [6.95, 8.28, 19.241], [5.665, 10.095, 20.847], [6.649, 10.127, 18.47], [4.389, 5.64, 17.577], [0.192, 6.448, 18.682], [0.419, 3.094, 20.84], [5.714, 1.345, 22.804], [2.948, 3.095, 21.04], [8.525, 8.347, 22.857], [4.419, 3.094, 22.431], [10.037, 2.315, 18.227], [7.083, 1.346, 21.332], [3.272, 1.346, 22.854], [0.282, 1.138, 14.234], [6.901, 3.077, 17.328], [7.084, 4.846, 21.33], [9.389, 2.089, 10.297], [4.666, 8.576, 16.155], [3.244, 9.977, 18.66], [0.416, 10.094, 20.841], [6.705, 4.781, 19.229], [0.417, 6.596, 20.842], [8.526, 4.848, 22.856], [8.409, 3.352, 18.581], [7.081, 8.347, 21.334], [1.835, 4.844, 21.325], [0.712, 6.862, 14.201], [5.806, 6.648, 18.536], [3.548, 4.258, 16.426], [1.946, 5.09, 15.421], [4.416, 10.095, 22.431], [1.785, 8.654, 19.201], [1.851, 1.074, 19.187], [4.883, 9.335, 14.299], [10.365, 9.948, 18.718], [1.834, 1.346, 21.324], [9.67, 6.596, 22.428], [3.221, 10.124, 16.685], [5.714, 4.845, 22.801], [9.24, 4.818, 14.927], [4.417, 6.594, 22.431], [5.669, 3.094, 20.846], [0.31, 4.896, 13.716], [9.703, 8.138, 18.842], [4.919, 3.533, 15.335], [3.272, 8.345, 22.853], [6.173, 10.056, 16.521], [0.465, 1.346, 22.796], [0.567, 10.175, 16.865], [7.17, 1.575, 19.306], [4.824, 0.854, 18.69], [1.412, 2.926, 18.486], [2.944, 10.096, 21.041], [8.194, 10.096, 21.044], [5.713, 8.345, 22.806], [5.657, 3.907, 11.743], [1.541, 4.845, 19.147], [0.674, 2.29, 12.18], [5.538, 1.503, 15.738], [0.804, 6.966, 16.868], [9.166, 8.89, 16.196], [7.168, 9.354, 14.249], [0.038, 1.286, 12.916], [4.739, 4.84, 12.065], [7.978, 6.39, 15.68], [9.662, 8.053, 13.464], [6.279, 7.283, 16.633], [7.145, 3.903, 14.959], [1.43, 1.611, 9.684]]}, "structure_after_r2SCAN": {"cell_angstrom": [10.5, 10.5, 28.0], "elements": "O O O Si O Si Si Si Si O O O Si O O Si O O Si O Si O O Si O Si O Si O Si O O O O O Si O O Si O Si O O O O O O Si O O O O O O O Si O Si Si Si Si O Si O O O O O Si O O O O Hf O Hf Hf O O O O O O O O O Hf Hf O O O Hf O Hf O O O O Hf O Hf O O O Hf O Hf Hf O O O O Hf Hf Hf O Hf Hf O Hf O O O Hf Hf Hf O O O Hf O Hf O O O O O O O O Hf O O O B O O Ag O Ag Ag B O Ag Ag O Ag O", "tags": "10100111100101111100001100001000111111010101001000010001111010110101010022122122122221112121112222212211211121221221111211112212122111212111122211111111111111", "positions_angstrom": [[2.922, 5.243, 10.056], [8.64, 5.703, 7.423], [2.175, 9.78, 9.021], [5.654, 4.928, 6.613], [6.681, 10.021, 8.723], [5.351, 0.295, 8.395], [8.213, 4.876, 11.426], [3.285, 5.35, 11.65], [1.663, 4.837, 9.132], [6.353, 4.644, 8.06], [8.553, 8.902, 7.305], [9.626, 4.696, 12.136], [1.719, 0.686, 8.404], [7.196, 0.938, 11.056], [3.17, 7.463, 15.244], [8.773, 0.735, 10.833], [2.886, 0.597, 13.89], [9.486, 5.077, 18.149], [2.967, 1.622, 5.835], [2.766, 3.223, 5.524], [8.082, 9.222, 8.802], [2.188, 3.916, 7.893], [7.741, 7.948, 9.756], [0.409, 2.537, 10.534], [8.873, 7.211, 5.276], [7.969, 4.474, 8.27], [9.904, 9.843, 5.264], [2.728, 4.519, 6.478], [7.04, 3.947, 12.11], [0.227, 0.651, 5.805], [0.451, 7.987, 6.646], [4.494, 1.259, 5.342], [5.378, 2.926, 10.813], [9.101, 10.119, 9.7], [8.261, 4.589, 9.832], [3.382, 8.817, 8.558], [0.62, 4.028, 10.03], [5.781, 8.099, 11.684], [8.563, 2.838, 5.882], [9.586, 0.53, 12.244], [8.208, 5.837, 5.852], [4.779, 0.68, 9.861], [2.876, 1.287, 7.429], [5.084, 0.98, 12.514], [8.455, 3.114, 7.496], [5.592, 3.574, 5.748], [2.191, 4.628, 12.54], [9.53, 8.482, 6.092], [0.432, 0.506, 7.421], [6.58, 5.996, 5.805], [1.726, 0.815, 5.143], [4.177, 8.151, 9.762], [4.114, 5.325, 6.739], [0.811, 6.047, 8.432], [7.326, 1.817, 5.467], [7.332, 7.853, 11.338], [3.5, 9.481, 11.909], [4.072, 10.364, 13.127], [4.206, 8.143, 11.358], [1.43, 6.865, 7.18], [5.638, 1.357, 11.053], [1.761, 5.754, 6.029], [1.777, 6.682, 15.276], [7.704, 6.355, 11.754], [8.563, 4.352, 5.197], [3.363, 6.934, 11.984], [5.712, 1.647, 7.581], [4.407, 9.699, 7.66], [5.797, 2.002, 6.01], [8.152, 8.867, 12.296], [2.737, 7.598, 7.81], [9.898, 2.016, 5.501], [8.381, 3.071, 20.748], [9.855, 10.07, 22.132], [3.763, 3.197, 17.961], [9.857, 3.07, 22.132], [2.018, 8.32, 21.029], [8.712, 10.297, 17.71], [0.651, 4.818, 22.5], [3.131, 6.57, 20.745], [4.733, 8.456, 18.009], [5.852, 6.572, 20.551], [8.71, 1.321, 22.561], [3.458, 4.82, 22.559], [8.379, 6.573, 20.749], [2.022, 2.601, 16.284], [5.629, 2.764, 18.45], [1.747, 0.798, 15.471], [0.65, 8.321, 22.503], [7.113, 8.252, 18.938], [5.85, 10.07, 20.551], [6.822, 10.098, 18.181], [4.54, 5.634, 17.293], [0.363, 6.433, 18.41], [0.604, 3.069, 20.544], [5.899, 1.32, 22.508], [3.133, 3.07, 20.744], [8.71, 8.322, 22.561], [4.604, 3.069, 22.135], [10.211, 2.282, 17.946], [7.268, 1.321, 21.036], [3.457, 1.321, 22.558], [0.233, 1.222, 14.209], [7.061, 3.044, 17.004], [7.269, 4.821, 21.035], [9.378, 2.122, 10.252], [4.77, 8.515, 15.874], [3.409, 9.95, 18.369], [0.602, 10.069, 20.546], [6.87, 4.735, 18.923], [0.602, 6.571, 20.546], [8.711, 4.823, 22.56], [8.578, 3.32, 18.241], [7.266, 8.322, 21.038], [2.02, 4.819, 21.029], [0.798, 6.727, 13.939], [5.978, 6.608, 18.239], [3.67, 4.218, 16.189], [2.046, 5.058, 15.253], [4.602, 10.07, 22.136], [1.966, 8.613, 18.923], [2.022, 1.054, 18.903], [4.94, 9.398, 14.09], [10.5, 9.918, 18.462], [2.019, 1.321, 21.028], [9.855, 6.571, 22.132], [3.379, 10.108, 16.406], [5.899, 4.82, 22.505], [9.458, 4.635, 14.922], [4.602, 6.569, 22.135], [5.854, 3.069, 20.55], [0.431, 4.697, 13.616], [9.863, 8.106, 18.613], [4.962, 3.43, 15.067], [3.457, 8.32, 22.557], [6.342, 9.993, 16.232], [0.65, 1.321, 22.5], [0.732, 10.075, 16.64], [7.349, 1.564, 19.007], [5.001, 0.824, 18.388], [1.57, 2.919, 18.254], [3.13, 10.071, 20.745], [8.379, 10.071, 20.748], [5.898, 8.32, 22.51], [5.726, 3.94, 11.638], [1.731, 4.85, 18.854], [0.625, 2.362, 12.171], [5.629, 1.422, 15.444], [0.883, 7.004, 16.571], [9.344, 8.633, 16.0], [7.358, 9.462, 14.248], [-0.012, 1.343, 12.894], [4.838, 4.897, 11.951], [8.107, 6.161, 15.566], [9.752, 7.955, 13.271], [6.424, 7.235, 16.333], [7.259, 3.73, 14.666], [1.411, 1.593, 9.697]]}, "run_times": ["melt and quench of 2 cells with the learned potential PET-MAD, 64 runs (158 atoms): 3,214 to 6,331 s each on 4 vCPUs (AMD EPYC, Intel Xeon).", "r²SCAN relaxation, 126 runs (158 atoms): 135 to 856 s each on 16 vCPUs (AMD EPYC, Intel Xeon).", "HSE06 single point, 4 runs (158 atoms): 378 to 540 s each on 16 vCPUs (AMD EPYC)."]}